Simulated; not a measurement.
{"formula": "LaAlH6", "space_group": "R-3m", "property": "refractive index and optical absorption", "method": {"name": "r²SCAN by independent particles, moved to HSE06's gap, without excitons, local fields, phonons or spin–orbit coupling", "program": "dft", "known_error": "In our tests on 54 crystals with direct gaps over 1.2 eV, it missed the refractive index measured below the gap by 3% on average, while Abbe numbers were about a quarter too high, and absorption near the edge was often only half the measured."}, "notes": ["r²SCAN misplaces the f levels of La, so the transitions from or to them are unreliable.", "The onsets share the error of HSE06's gap. In our tests on 150 semiconductors to which it gave 1 to 4 eV, HSE06 missed the measured gap by 0.3 eV on average, and was up to about 1 eV too narrow in ionic ones.", "Coordinates of k are in the reciprocal axes of the conventional cell.", "The remaining notes are on the crystal's structure and ground state.", "The gap in r²SCAN is typically 20 to 30% too narrow, by our tests."], "values": {"refractive_index_at_long_wavelengths": 2.26, "electronic_permittivity": 5.12, "refractive_index_at_589_nm": 2.37, "refractive_index_at_589_nm_by_polarisation": {"across c": 2.36, "along c": 2.39}, "birefringence_at_long_wavelengths": 0.039, "birefringence_at_589_nm": 0.037, "abbe_number": 16, "onset_of_direct_absorption_at_1_per_μm_eV": 4.04, "onset_above_band_gap_eV": 0.68, "onset_of_direct_absorption_at_10_per_μm_eV": 4.41, "direct_absorption_at_589_nm_per_μm": 0, "efficiency_of_an_ideal_solar_cell_0.5_μm_thick_by_direct_absorption_percent": 0.0}, "structure": {"cell": {"a": 6.522, "c": 6.298}, "sites": [["La", "3a", 0, 0, 0], ["Al", "3b", 0, 0, 0.5], ["H", "18h", 0.1175, 0.8825, 0.6741]], "relaxed_in": "r²SCAN", "starting_structure": "a calculated one from the Materials Project"}, "ground_state": {"method": "r²SCAN", "program": "dft", "energy_above_hull_meV_per_atom": 0, "magnetic_order": "none"}, "notes_on_the_results": {"notes": ["Every transition is moved up by 0.52 eV, which makes the least direct gap 4.03 eV, as in HSE06. The band gap in HSE06 is 3.36 eV, and without phonons nothing is absorbed between the two.", "The transition across r²SCAN's least direct gap, at a point near k = (0.37, 0.37, 0), is weak: its Kane energy 2|p|²/m is 0.26 eV, as a mean over polarisations (0.38 across c and 0.04 along c). The first transition at that point whose mean Kane energy is 1 eV or more lies 0.79 eV higher.", "Some polarisation reaches 1 per μm at 4.03 eV, and at 4.32 eV all of them do, a spread of 0.28 eV. By axis, it is first reached at 4.03 eV across c and 4.32 eV along c.", "Up to 11 eV, the mean ε₂, smoothed, has peaks of 12 at 5.0 eV, 7.9 at 6.8 eV and 5.1 at 9.2 eV."]}, "run_times": {"this_property": ["HSE06 single point with band energies (8 atoms, 128 k-points, bands at 4 k-points): 8 s on 16 vCPUs (AMD EPYC).", "r²SCAN single point with independent-particle optics, 2 runs (8 atoms, 250 k-points): 4 s (1 k-point for the optics, 25 empty bands) and 33 s (32 empty bands) on 4 vCPUs (AMD EPYC).", "Together these used 4.6 vCPU-minutes."]}}